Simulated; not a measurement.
{"formula": "C10H16Cl2N4", "space_group": "C2/c", "property": "band gap", "method": {"name": "HSE06, without phonons or spin–orbit coupling, but for the values that name the coupling", "program": "dft", "known_error": "In our tests on crystals of molecules or rare-gas atoms, HSE06's gap was 2 to 4.6 eV narrower than our G₀W₀'s and 3.8 narrower than one measured band gap, though 0.3 above one edge of absorption."}, "notes": ["HSE06's band edges were sought on its k-mesh, at points where the ground state's bands lie at or near their edges, and where its own levels pointed to a narrower gap. So a place that symmetry doesn't fix is usually taken from those bands, and is only rough.", "Coordinates of k are in the reciprocal axes of the conventional cell."], "values": {"band_gap_eV": 5.63, "gap_type": "indirect, but nearly direct", "valence_top_at": "zone-boundary point k = (0.5, 0.5, 0)", "conduction_bottom_at": "near k = (0, 0.31, 0)", "least_direct_gap_eV": 5.66, "least_direct_gap_at": "zone-boundary point k = (0.5, 0.5, 0)", "band_gap_with_spin_orbit_eV": 5.63}, "structure": {"cell": {"a": 15.471, "b": 8.052, "c": 9.949, "beta": 101.35}, "sites": [["C", "8f", 0.0174, 0.063, 0.3272], ["C", "8f", 0.0816, 0.2056, 0.3698], ["C", "8f", 0.1025, 0.2728, 0.6174], ["C", "8f", 0.1982, 0.0939, 0.5631], ["C", "8f", 0.2186, 0.1186, 0.701], ["H", "8f", 0.0372, 0.0746, 0.1181], ["H", "8f", 0.051, 0.0543, 0.8588], ["H", "8f", 0.0489, 0.3263, 0.3591], ["H", "8f", 0.0467, 0.3553, 0.6076], ["H", "8f", 0.1324, 0.2066, 0.3077], ["H", "8f", 0.1527, 0.2736, 0.8293], ["H", "8f", 0.23, 0.0168, 0.4987], ["H", "8f", 0.2281, 0.4266, 0.2209], ["N", "8f", 0.126, 0.1919, 0.5132], ["N", "8f", 0.1581, 0.2305, 0.7318], ["Cl", "8f", 0.1191, 0.354, 1.0015]], "relaxed_in": "r²SCAN+rVV10", "starting_structure": "a measured one from the Crystallography Open Database"}, "ground_state": {"method": "r²SCAN+rVV10", "program": "dft", "energy_above_hull_meV_per_atom": 175, "band_gap_eV": 4.66, "magnetic_order": "none"}, "notes_on_the_results": {"notes": ["At their nearest, the two edges' k-points lie 0.25 Å⁻¹ apart.", "Spin–orbit coupling doesn't change the gap in r²SCAN on this structure, and so is taken not to change HSE06's.", "The remaining notes are on the crystal's structure and ground state.", "Its volume ends 6% smaller than in the measured structure from which it began. The calculation leaves out thermal and zero-point expansion."]}, "run_times": {"this_property": ["HSE06 single point with band energies (64 atoms, 15 k-points, bands at 6 k-points): 54 s on 16 vCPUs (Intel Xeon).", "r²SCAN single point, 2 runs (64 atoms): 5 s (18 k-points) and 12 s (72 k-points) on 16 vCPUs (AMD EPYC).", "r²SCAN single point with band energies, 3 runs (64 atoms, 18 k-points): from 11 s (bands at 45 k-points) to 28 s (bands at 61 k-points) on 16 vCPUs, summing to 50 s.", "r²SCAN+SOC single point with band energies (64 atoms, 18 k-points, with a search for the band edges over many further k-points): 24 s on 16 vCPUs (AMD EPYC).", "Together these used 39 vCPU-minutes.", "Of these, the runs added for a study of the band edges with spin–orbit coupling (methods run: r²SCAN, r²SCAN+SOC) used 24 vCPU-minutes.", "A calculation may also rest on runs that weren't added for it."]}}